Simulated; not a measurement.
{"formula": "RhSe2", "space_group": "Pa-3", "property": "relaxed structure and ground state", "method": {"name": "r²SCAN0", "program": "dft", "in_general": "The crystal is relaxed with density functional theory in a plane-wave PAW code, using r²SCAN0, a hybrid of r²SCAN with a quarter of exact exchange, with spin. DFT starts from a learned potential's guess (PET-MAD or PET-OMat) where that lies near the starting structure, and from the starting structure too where the guess goes far. A few collinear magnetic orders are tried wherever a moment survives, and the relaxation keeps the starting symmetry unless such an order lowers it. All this is at 0 K, for perfectly ordered crystals, without zero-point energy, spin–orbit coupling, a Hubbard U or long-range dispersion forces. Here r²SCAN relaxes each crystal first and searches its magnetic orders. r²SCAN0 then relaxes it again on a coarser k-mesh, and its energy is corrected to the usual mesh by the change that r²SCAN shows between the two. In HSE06, where we tested it, that leaves an error of about 2 meV per atom in an insulator, and up to 20 in a metal. Where both functionals give a crystal no moments and a gap of over 0.15 eV, and r²SCAN shows that the coarser mesh displaces its structure, that is corrected in the same way."}, "notes": ["r²SCAN0 began from r²SCAN's result, and ran on a coarser k-mesh. Its energy is corrected to the usual mesh by the change that r²SCAN shows between the two, which in a metal leaves it uncertain by 5 to 20 meV per atom."], "structure": {"cell": {"a": 6.04}, "sites": [["Rh", "4a", 0, 0, 0], ["Se", "8c", 0.3845, 0.3845, 0.3845]], "relaxed_in": "r²SCAN0", "starting_structure": "a calculated one from the Materials Project", "before_relaxation": {"space_group": "Pa-3", "cell": {"a": 6.05}, "sites": [["Rh", "4a", 0, 0, 0], ["Se", "8c", 0.3773, 0.3773, 0.3773]]}}, "values": {"volume_Å3_per_atom": 18.36, "density_g_per_cm3": 7.86, "formation_energy_eV_per_atom": -0.596, "band_gap_eV": 0.0, "magnetic_order": "ferromagnetic", "net_spin_moment_μB_per_formula_unit": 0.99, "largest_atomic_spin_moment_μB": 0.81}, "notes_on_the_results": {"notes": ["Relaxed RhSe₂: space group Pa-3, 12 atoms in the primitive cell, 18.36 Å³ per atom, 7.86 g/cm³", "Neighbours: Rh has 6 Se at 2.52 Å [RhSe₆ octahedron, angles 86 to 94°]. Se has 1 Se at 2.42 Å and 3 Rh at 2.52 Å.", "Formation energy: −0.596 eV per atom, from fcc Rh (space group Fm-3m) and trigonal Se (space group P3_121).", "Magnetism: ferromagnetic, with a net moment of 0.99 μB per formula unit (μ₀M = 0.210 T). The moments within atomic spheres, whose radii are about 0.4 of each atom's shortest bond and so grow with it, are Rh 0.81, Se 0.04 μB. r²SCAN gives smaller moments or none. These came from a start with parallel high spins in r²SCAN0, which ended 46 meV per atom below its run from r²SCAN's state, before any atom moved. Opposed spins of that size weren't tried, so they may lie lower.", "The d or f electrons can settle in several states. Started from orbitals that a U had ordered, they end 46 meV per atom lower than from the usual start, before r²SCAN0 moves any atom, and that state is given. The U itself isn't in the result.", "r²SCAN had relaxed the crystal to 18.45 Å³ per atom.", "Band gap (r²SCAN0): none, so it is a metal."]}, "run_times": {"this_calculation": ["r²SCAN single point, 8 runs (12 atoms): from 5 s (128 k-points, light settings) to 15 s (128 k-points, spin-polarised, light settings) on 4 vCPUs (AMD EPYC), summing to 71 s.", "r²SCAN single point, 6 runs (spin-polarised): from 7 s (12 atoms, 128 k-points, light settings) to 20 s (24 atoms, 64 k-points, light settings) on 16 vCPUs, summing to 68 s.", "r²SCAN relaxation (12 atoms, 250 k-points, 4 steps): 7 s on 16 vCPUs (Intel Xeon).", "r²SCAN+U single point, 15 runs (12 atoms): from 5 s (3×3×3 k-mesh, spin-polarised, light settings) to 17 s (54 k-points, spin-polarised) on 4 vCPUs (AMD EPYC), summing to 2.7 min.", "r²SCAN+U single point, 7 runs (spin-polarised): from 8 s (12 atoms, 432 k-points) to 3.6 min (24 atoms, 216 k-points) on 16 vCPUs, summing to 7.2 min.", "r²SCAN+U search for the lowest filling of the orbitals, 2 runs (12 atoms, 3×3×3 k-mesh, spin-polarised, light settings): 6 to 14 s each on 4 vCPUs (AMD EPYC).", "r²SCAN+U single point (24 atoms, 196 k-points, spin-polarised): 2.9 min on 32 vCPUs (AMD EPYC).", "r²SCAN0 single point, 4 runs (12 atoms, 54 k-points): from 1.8 min to 4.4 min (spin-polarised) on 16 vCPUs, summing to 9.8 min.", "PBEsol+U single point (12 atoms, 3×3×3 k-mesh, spin-polarised): 7 s on 4 vCPUs (AMD EPYC).", "r²SCAN0 relaxation (12 atoms, 54 k-points, spin-polarised, 6 steps): 8.7 min on 16 vCPUs (Intel Xeon).", "Together these used 9.0 vCPU-hours."]}}